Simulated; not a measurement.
{"what": "The passage of one Re atom through graphene with a six-atom hole (one ring) whose 6 rim atoms each carry one H.", "series": ["Metals through graphene with a six-atom hole (one ring) whose 6 rim atoms each carry one H (the metal changes)", "Re through openings in graphene (the opening changes)", "Re through sheets with a six-atom hole (one ring) whose 6 rim atoms each carry one H (the sheet changes)"], "method": "Plane-wave PAW DFT in our DFT code, with a smooth cutoff about 510 eV, Gaussian smearing of 0.05 eV, a dipole correction and a search for lower electronic states at each minimum and top. Structures, and every value that names no other method, are from r²SCAN+rVV10 on a shifted 2×2 k-mesh, at its own lattice constant. The values of HSE06+rVV10, rev-vdW-DF2, RPBE are single points at those structures, and not their own minima or saddles. HSE06's rVV10 has our DFT code's own fitted damping. RPBE has no dispersion. Each value under energies includes the change that r²SCAN+rVV10 gave on a shifted 4×4 k-mesh. The periodic cell is neutral, with one guest, and the sheet free-standing, with no substrate, metal film or field. Energies are static, with no zero-point or thermal terms, and with collinear spin and no spin–orbit coupling.", "search": "The learned potential PET-MAD-S 1.6 proposed the structures: it dropped the atom on up to ten spots of each face (or of one, where they're alike) and put it at 16 random places in the sheet, all within 3.4 Å of the defect's middle, and relaxed 4 ways through, of which 1 had its minima relaxed in DFT. The minima and tops given here were then relaxed in r²SCAN+rVV10, with every atom free and the cell fixed, the tops by a climbing elastic band. The atom was also dropped into the widest channel in r²SCAN+rVV10 itself. The path is the lowest over all those hops, which may be joined through copies by symmetry. Hops that looked far lower than the highest weren't climbed. No path was tried on which the atom stays behind in place of one of the sheet's, so a lower route may exist. The landings and the path were chosen on the coarser k-mesh. In choosing the deepest minimum, two more within 0.15 eV of the lowest were also compared on the finer one.", "lab_check": "The barriers are unchecked, as we found no measured one for a metal's passage through a known opening. Against related measurements, mostly on supported sheets or bulk crystals, r²SCAN+rVV10 missed two of our marks. Taking a top under the free atom's energy plus 0.3 eV as passable, it gave 4 of 5 reported outcomes (3 of them inferred with DFT's help), but not the only one that was blocked, Au at bilayer silica. For K on graphene it gave a binding 46% (0.46 eV) stronger, and a height just over 7% lower, than those on graphite, against marks of 25% and 7%. It met our marks on 6 bond lengths in graphene's holes (1.2% off on average; 4 are EXAFS fits of N-doped carbon powders) and on adatoms' sites and magnetism (5 of 6 right, but not Co's site).", "known_errors": "The search can miss a lower path or minimum. A second one, with other random starts and twice the effort, moved 5 of 58 random cases' barriers by over 0.1 eV: one down by 0.4 eV (53%), and four up by 8 to 14%. Another learned potential led DFT to a barrier over 0.1 eV lower in 2 of 27 (by 4 to 5%), and to such a deeper minimum in 1 of 28 (by 7% of its binding). Cells about twice as large moved 10 barriers by 0.05 eV on average (1.5% of their mean, but 45% of the smallest), and their binding energies by up to 7%, though the cases that depend most on the k-mesh weren't among them. In 4 cases VASP, on the same structures, differed by up to 0.02 eV in the barrier (at most 8%) and up to 0.13 eV in the binding energy (29% of that one).", "definitions": "A minimum counts if the guest has pulled none of the sheet's atoms from its place and lies within 4.2 Å of the defect's axis, or else only where no other was found. A landing is the lowest such one that an atom dropped from that side relaxed into, which can lie within the sheet, or at which the proposed paths stopped at over 0.5 Å from the middle on that side, if the way from there has the same top. A barrier is the path's top over that landing, so it leaves out the energy to get away again afterwards. The binding energy is the free atom's and the empty sheet's, less that of the deepest minimum that counts, which needn't lie on the path. A height is over the sheet's middle plane, as that lies about the atom. The solid metal is hcp Re.", "empty_sheet": {"cell": "C66H6", "unstrained_lattice_constant_A": 2.455, "faces_are_alike": true, "widest_straight_channel_radius_to_the_nuclei_A": 1.82, "buckling_A": 0.02, "cell_moment_muB": {"r²SCAN+rVV10": 0.0, "HSE06+rVV10": 0.0, "rev-vdW-DF2": 0.0, "RPBE": 0.0}, "work_function_of_the_upper_face_eV": 4.26, "about": "This is the lowest form that was found from starts near the plain cut. One whose atoms have hopped to other sites could be lower.", "largest_move_as_the_opening_relaxed_A": 0.13}, "free_atom_moment_muB": {"r²SCAN+rVV10": 5.0, "HSE06+rVV10": 5.0, "rev-vdW-DF2": 5.0, "RPBE": 5.0}, "outcome": "A trap lies on the path, out of which the atom has to climb about 2.3 eV in r²SCAN+rVV10, more than the barrier from above. In r²SCAN+rVV10 the cell's moment is 5 μB at the upper landing and 3 at the top, so the barrier assumes that the spin changes freely on the way.", "energies": {"barrier_from_above_eV": {"r²SCAN+rVV10": 0.61, "HSE06+rVV10": 0.8, "rev-vdW-DF2": 0.33, "RPBE": 0.61}, "binding_energy_eV": {"r²SCAN+rVV10": 0.8, "HSE06+rVV10": 0.55, "rev-vdW-DF2": 0.55, "RPBE": 0.05}, "top_over_the_free_atom_eV": {"r²SCAN+rVV10": -0.19, "HSE06+rVV10": 0.24, "rev-vdW-DF2": -0.23, "RPBE": 0.57}, "deepest_minimum_over_the_solid_metal_eV": {"r²SCAN+rVV10": 7.15}, "top_over_the_solid_metal_eV": {"r²SCAN+rVV10": 7.77}, "deepest_minimum_over_an_adatom_on_the_perfect_sheet_eV": {"r²SCAN+rVV10": -0.64, "HSE06+rVV10": -0.54, "rev-vdW-DF2": -0.5, "RPBE": -0.6}, "top_over_an_adatom_on_the_perfect_sheet_eV": {"r²SCAN+rVV10": -0.03, "HSE06+rVV10": 0.25, "rev-vdW-DF2": -0.18, "RPBE": 0.02}}, "agreement": {"barrier_from_above": "The 4 functionals span 0.47 eV (77% of r²SCAN+rVV10's value), and agree on the sign.", "binding_energy": "The 4 functionals span 0.75 eV (94% of r²SCAN+rVV10's value), and agree on the sign.", "top_over_the_free_atom": "The 4 functionals span 0.80 eV (421% of r²SCAN+rVV10's value), and differ in sign."}, "landing_from_above": {"height_A": 1.76, "nearest_neighbours_A": {"C": [2.29, 2.29, 2.41, 2.41]}, "guest_hirshfeld_moment_muB": 4.59, "guest_bader_charge_e": 0.53, "largest_move_of_a_sheet_atom_A": 0.79, "cell_moment_muB": {"r²SCAN+rVV10": 5.0, "HSE06+rVV10": 5.0, "rev-vdW-DF2": 5.0, "RPBE": 5.0}, "work_function_of_the_upper_face_eV": 4.24}, "top_of_the_path": {"height_A": 0.75, "nearest_neighbours_A": {"H": [1.73], "C": [2.01, 2.08]}, "guest_hirshfeld_moment_muB": 2.37, "guest_bader_charge_e": 0.62, "largest_move_of_a_sheet_atom_A": 1.34, "cell_moment_muB": {"r²SCAN+rVV10": 3.0, "HSE06+rVV10": 3.0, "rev-vdW-DF2": 3.0, "RPBE": 3.0}, "work_function_of_the_upper_face_eV": 4.21, "energy_of_bending_the_sheet_alone_eV": 2.66}, "lower_minimum_with_an_atom_of_the_sheet_out_of_its_place": {"under_the_deepest_that_counts_eV": 1.7, "height_A": -0.05, "from_the_axis_A": 1.16, "nearest_neighbours_A": {"H": [1.64, 1.65], "C": [1.96, 1.97]}, "sheet_bonds_opened": ["C–H from 1.08 to 3.19 Å", "C–H from 1.08 to 2.84 Å"]}, "path": {"about": "From above to below, in r²SCAN+rVV10, without the finer mesh. Energies count from the landing from above, and the images' include the smearing's entropy.", "steps": [{"minimum_eV": 0.0, "height_A": 1.76, "nearest_neighbours_A": {"C": [2.29, 2.29, 2.41, 2.41]}}, {"hop": "climbed", "top_eV": 0.63, "images_height_A": [1.76, 1.55, 0.75, 0.35, -0.03, -0.03, -0.63, -0.89], "images_eV": [0.02, 0.11, 0.63, -0.16, -1.02, -1.17, -1.54, -1.63], "images_cell_moment_muB": [5.0, 5.0, 3.0, 1.0, 1.0, 1.0, 1.0, 1.0]}, {"minimum_eV": -1.63, "height_A": -0.89, "nearest_neighbours_A": {"H": [1.63, 1.66], "C": [1.95, 1.95]}}, {"hop": "climbed", "top_eV": -1.4, "images_height_A": [-0.89, -0.59, -0.31, -0.08, 0.03, 0.05, 0.04, 0.0], "images_eV": [-1.63, -1.55, -1.4, -1.6, -1.69, -1.7, -1.7, -1.7], "images_cell_moment_muB": [1.0, 1.0, 1.0, 1.0, 1.0, 1.0, 1.0, 1.0]}, {"minimum_eV": -1.7, "height_A": 0.0, "nearest_neighbours_A": {"H": [1.65, 1.65], "C": [1.99, 1.99]}}, {"hop": "climbed", "top_eV": -1.09, "images_height_A": [0.0, -0.31, -0.11, 0.03, 0.46, 0.14, 0.12, 0.27, 0.89], "images_eV": [-1.7, -1.4, -1.58, -1.67, -1.48, -1.21, -1.09, -1.39, -1.63], "images_cell_moment_muB": [1.0, 1.0, 1.0, 1.0, 1.0, 1.0, 1.0, 1.0, 1.0], "its_dips_relaxed": [{"minimum_eV": -1.7, "height_A": -0.05, "nearest_neighbours_A": {"H": [1.64, 1.65], "C": [1.96, 1.97]}}]}, {"minimum_eV": -1.63, "height_A": 0.89, "nearest_neighbours_A": {"H": [1.63, 1.66], "C": [1.95, 1.95]}}, {"hop": "climbed", "top_eV": 0.63, "images_height_A": [0.89, 0.29, -0.05, -0.36, -0.18, -0.38, -0.75, -1.76], "images_eV": [-1.63, -1.44, -0.86, -0.48, -0.51, -0.43, 0.63, 0.02], "images_cell_moment_muB": [1.0, 1.0, 1.0, 3.0, 1.0, 3.0, 3.0, 5.0]}, {"minimum_eV": 0.0, "height_A": -1.76, "nearest_neighbours_A": {"C": [2.29, 2.29, 2.41, 2.41]}}], "crosses_this_far_from_the_axis_A": 1.1}, "structures": {"about": "Cartesian positions in Å, from r²SCAN+rVV10, of the guest and of 24 of the sheet's atoms about its way.", "cell": [[14.728, 0.0, 0.0], [-7.364, 12.755, 0.0], [0.0, 0.0, 14.0]], "empty": ["C -1.22 3.55 0.00", "C 0.00 2.89 -0.01", "C 2.47 -2.83 0.00", "C 2.51 -1.45 0.00", "C 2.51 1.45 -0.01", "C 3.69 0.72 0.00", "C 1.22 3.55 -0.01", "C 2.47 2.83 -0.01", "C 3.69 -0.72 0.00", "C -3.69 0.72 0.00", "C -2.47 -2.83 0.01", "C -1.22 -3.55 0.01", "C -3.69 -0.72 0.00", "C -2.51 -1.45 0.01", "C -2.50 1.45 0.00", "C -2.47 2.83 0.00", "C 0.00 -2.89 0.01", "C 1.22 -3.55 0.00", "H -1.57 -0.91 0.01", "H -1.57 0.91 0.00", "H 0.00 1.82 -0.01", "H 1.57 0.91 -0.01", "H 1.57 -0.91 0.00", "H 0.00 -1.82 0.01"], "landing_from_above": ["Re -1.16 2.04 1.57", "C -1.24 3.57 -0.29", "C 0.00 2.83 -0.24", "C 2.47 -2.83 0.13", "C 2.51 -1.45 0.14", "C 2.50 1.44 0.02", "C 3.68 0.72 0.06", "C 1.23 3.55 -0.10", "C 2.47 2.84 -0.03", "C 3.69 -0.72 0.10", "C -3.69 0.71 -0.06", "C -2.47 -2.83 0.10", "C -1.22 -3.55 0.14", "C -3.69 -0.72 0.01", "C -2.50 -1.44 0.07", "C -2.45 1.42 -0.21", "C -2.47 2.86 -0.28", "C 0.00 -2.89 0.17", "C 1.22 -3.55 0.14", "H -1.58 -0.89 0.12", "H -1.68 0.90 -0.78", "H 0.05 1.90 -0.80", "H 1.56 0.92 0.06", "H 1.57 -0.91 0.17", "H 0.00 -1.82 0.22"], "top_of_the_path": ["Re -0.53 1.07 0.64", "C -1.26 3.58 -0.22", "C -0.02 2.82 -0.36", "C 2.46 -2.83 0.07", "C 2.50 -1.44 0.03", "C 2.50 1.44 -0.20", "C 3.68 0.72 -0.07", "C 1.24 3.56 -0.23", "C 2.47 2.84 -0.18", "C 3.68 -0.73 -0.01", "C -3.66 0.70 0.10", "C -2.47 -2.85 0.19", "C -1.22 -3.56 0.18", "C -3.69 -0.73 0.16", "C -2.51 -1.47 0.21", "C -2.43 1.43 0.08", "C -2.47 2.87 -0.07", "C -0.01 -2.90 0.16", "C 1.21 -3.55 0.12", "H -1.57 -0.92 0.23", "H -1.54 0.80 -0.74", "H -0.03 2.19 -1.29", "H 1.58 0.91 -0.42", "H 1.57 -0.90 0.03", "H -0.01 -1.82 0.18"]}, "run_times": ["relaxation with r²SCAN+rVV10 in our DFT code (2 atoms): 4 s on 8 vCPUs (AMD EPYC).", "starting structures, relaxed by the learned potential PET-MAD-S 1.6 (72 atoms): 65 s on 4 vCPUs (AMD EPYC).", "r²SCAN+rVV10 relaxations in our DFT code, with searches for lower electronic states, 12 runs (72 to 73 atoms): 57 to 792 s each on 16 vCPUs (AMD EPYC).", "a search for resting places and paths, by the learned potential PET-MAD-S 1.6 (73 atoms): 1,308 s on 8 vCPUs (AMD EPYC).", "r²SCAN+rVV10 climbing elastic band in our DFT code, with a search for lower electronic states at its top, 4 runs (73 atoms): 1,277 to 2,179 s each on 16 vCPUs (AMD EPYC).", "single points in our DFT code, with searches for lower electronic states, by r²SCAN+rVV10, rev-vdW-DF2, RPBE, 6 runs (1 to 73 atoms): 37 to 773 s each on 16 vCPUs (AMD EPYC, Intel Xeon 6975P-C, Intel Xeon Platinum 8259CL).", "HSE06+rVV10 single point in our DFT code, started from r²SCAN+rVV10's, with searches for lower electronic states, 4 runs (1 to 73 atoms): 15 to 36 s each on one H200.", "single points in our DFT code, with searches for lower electronic states, by r²SCAN+rVV10 (72 atoms): 134 s on 16 vCPUs (AMD EPYC).", "r²SCAN+rVV10 relaxation of the solid metal in our DFT code (2 atoms): 11 s on 8 vCPUs (AMD EPYC)."]}